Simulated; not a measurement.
{"formula": "Hf2ZrFeIr2Al3", "space_group": "Cm", "property": "relaxed structure and formation energy", "method": {"name": "r²SCAN", "program": "dft", "known_error": "On magnetic metals in our tests, it missed measured formation enthalpies by 0.08 eV per atom and volumes by 2% on average. Its competing phases and elements may have used any of our builds. Put on one zero, their energies agreed within 0.13 meV per atom in nine of ten, but about one magnetic run in fifty ended in another state."}, "notes": ["A learned potential took the relaxation's first steps, and DFT finished it. No distortion of lower symmetry was looked for, except any that an order of spins or orbitals brings, so the crystal may be unstable against one.", "The values with spin–orbit coupling rest on a further run, with no atom moved and the spins started along c. All the others leave it out.", "The hull is built from a list of measured and predicted phases of these elements, in the same method. Most of those were relaxed by a learned potential and then loosely by DFT, which in a few left the potential's cell as it was.", "In our tests the cohesive energies of 22 transition metals missed by 0.4 eV per atom on average, and a compound carries its elements' errors in proportion.", "The states at the Fermi level are averaged over about 0.1 eV.", "A label such as Hf1 counts that element's sites, in the structure's order.", "The crystal's structure is within 0.1 Å of space group Imm2.", "Our list of phases has no other structure of this formula, so none was compared.", "r²SCAN puts the magnetic metals Cr, Fe and Co too low in energy beside many of their compounds, so one that has been made can seem unstable, most of all where that element is among its competing phases. In our tests, the formation energies of CoSb, Co₂P, Zr₂Co, HfCo₂, FeGe, FeSi and Cr₃Si lay about 0.1 to 0.2 eV per atom above measured ones, but those of Pt's alloys with Cr or Fe (CrPt₃, FePt, FePt₃ and Fe₃Pt) lay about as far below.", "A non-collinear magnetic order, of which none was calculated, may be lower.", "r²SCAN can give a metal moments that are too large, or that the real one lacks, and can choose the wrong order."], "caution": "Some of these results are doubtful; see the notes after them.", "values": {"formation_energy_eV_per_atom": -0.761, "energy_above_hull_meV_per_atom": 77, "cohesive_energy_eV_per_atom": 6.11, "band_gap_eV": 0.0, "states_at_fermi_level_per_eV_per_atom": 0.48, "unenhanced_sommerfeld_coefficient_mJ_per_K2_per_mol_of_atoms": 1.14, "density_g_per_cm3": 10.71, "volume_Å3_per_atom": 16.7, "magnetic_order": "antiferromagnetic", "kind_of_order_is_decided_in_this_method": true, "net_moment_μB_per_formula_unit": 0.0, "formation_energy_with_spin_orbit_eV_per_atom": -0.761, "band_gap_with_spin_orbit_eV": 0.0, "states_at_fermi_level_with_spin_orbit_per_eV_per_atom": 0.51, "dimensions_of_bonding": 3, "is_polar": true, "nearest_neighbours_Å": {"Fe–Al": 2.45, "Ir–Al": 2.68, "Hf–Ir": 2.75, "Zr–Ir": 2.78}, "neighbours": {"Hf1 and Hf2": "4 Ir at 2.75 to 2.77 Å, 1 Fe at 2.85 Å, 6 Al at 2.98 to 3.04 Å and 2 Hf at 3.34 to 3.40 Å", "Zr1 and Zr2": "4 Ir at 2.78 to 2.80 Å, 1 Fe at 2.84 to 2.86 Å, 6 Al at 2.96 to 3.04 Å and 2 Zr at 3.36 to 3.38 Å", "Fe1 and Fe2": "6 Al at 2.45 to 2.54 Å, 1 Zr at 2.84 to 2.86 Å and 2 Hf at 2.85 Å", "Ir1 and Ir2": "3 Al at 2.68 to 2.75 Å, 4 Hf at 2.75 to 2.77 Å and 2 Zr at 2.78 to 2.80 Å", "Al1 and Al4": "2 Fe at 2.52 to 2.54 Å, 2 Ir at 2.71 to 2.75 Å, 4 Hf at 3.01 to 3.04 Å, 2 Zr at 3.02 to 3.04 Å and 2 Al at 3.10 to 3.13 Å", "Al2 and Al3": "2 Fe at 2.45 to 2.47 Å, 2 Ir at 2.68 to 2.71 Å, 2 Zr at 2.96 to 3.03 Å and 4 Hf at 2.98 to 3.02 Å"}, "shortest_distances_of_other_pairs_Å": {"Fe–Fe": 3.17, "Ir–Ir": 3.36, "Hf–Zr": 3.79}, "lowest_mixture_of_other_formulas": [{"formula": "HfIrAl", "space_group": "Pnma", "share_of_atoms": 0.333, "formation_energy_eV_per_atom": -1.016, "structure_is_from": "OQMD"}, {"formula": "Zr6Ir5Al7", "space_group": "P6_3/mcm", "share_of_atoms": 0.333, "formation_energy_eV_per_atom": -1.01, "structure_is_by_analogy": true}, {"formula": "Hf2Fe3Al", "space_group": "P6_3/mmc", "share_of_atoms": 0.222, "formation_energy_eV_per_atom": -0.335, "structure_is_by_analogy": true}, {"formula": "Hf2IrAl3", "space_group": "P6_3/mmc", "share_of_atoms": 0.111, "formation_energy_eV_per_atom": -0.787, "structure_is_from": "Alexandria"}], "energy_above_that_mixture_meV_per_atom": 77}, "structure": {"cell": {"a": 9.83, "b": 12.463, "c": 6.737, "beta": 133.26}, "sites": [["Hf", "4b", 0, 0.1985, 0], ["Hf", "4b", 0.0013, 0.1982, 0.4968], ["Zr", "2a", 0.4029, 0, 0.8998], ["Zr", "2a", 0.4048, 0, 0.4033], ["Fe", "2a", 0.8013, 0, 0.8143], ["Fe", "2a", 0.8027, 0, 0.2865], ["Ir", "4b", 0.3011, 0.1669, 0.0494], ["Ir", "4b", 0.3019, 0.1694, 0.5489], ["Al", "2a", 0.0519, 0, 0.8006], ["Al", "2a", 0.0635, 0, 0.3108], ["Al", "4b", 0.1718, 0.3684, 0.9203], ["Al", "4b", 0.178, 0.3744, 0.4251]], "relaxed_in": "r²SCAN", "before_relaxation": {"source": "a calculated one from the Open Quantum Materials Database", "space_group": "Amm2", "cell": {"a": 3.435, "b": 12.396, "c": 7.111}, "sites": [["Hf", "4d", 0, 0.1985, 0], ["Zr", "2a", 0, 0, 0.4034], ["Fe", "2a", 0, 0, 0.803], ["Ir", "4e", 0.5, 0.1689, 0.3006], ["Al", "2b", 0.5, 0, 0.0545], ["Al", "4e", 0.5, 0.1262, 0.6757]]}}, "notes_on_the_results": {"notes": ["The crystal's relaxation began in space group Amm2 with 9 atoms in the primitive cell, and didn't keep that symmetry.", "The formation energy is relative to hcp Hf, ω-Zr (lower in r²SCAN than its usual form), ferromagnetic bcc Fe, fcc Ir and fcc Al.", "Against the structure on which the magnetic orders were first compared, the lowest one's relaxation strains the crystal by up to 1.1% and shifts atoms by up to 0.10 Å."]}, "run_times": {"relaxation_and_ground_state": ["The learned potential PET-OMat, first guess at the structure, which DFT may not use (9 atoms): 13 s on 4 vCPUs (AMD EPYC).", "r²SCAN single point, 14 runs (9 atoms): from 17 s (210 k-points, light settings) to 50 s (320 k-points, spin-polarised, light settings) on 4 vCPUs (AMD EPYC), summing to 7.2 min.", "r²SCAN single point, 16 runs (spin-polarised): from 16 s (18 atoms, 96 k-points, light settings) to 2.6 min (36 atoms, 192 k-points) on 16 vCPUs (AMD EPYC), summing to 13 min.", "r²SCAN relaxation, 8 runs (spin-polarised): from 28 s (9 atoms, 240 k-points, 6 steps) to 5.6 min (36 atoms, 192 k-points, 6 steps) on 16 vCPUs (AMD EPYC), summing to 18 min.", "r²SCAN single point with band energies (36 atoms, 192 k-points, bands at 149 k-points, spin-polarised): 7.3 min on 16 vCPUs (AMD EPYC).", "r²SCAN single point with density of states (36 atoms, 45 k-points, 360-point k-mesh for the density of states, spin-polarised): 3.0 min on 16 vCPUs (AMD EPYC).", "r²SCAN+SOC single point with density of states (36 atoms, 45 k-points, 360-point k-mesh for the density of states): 11 min on 16 vCPUs (AMD EPYC).", "Together these used 15 vCPU-hours."]}}